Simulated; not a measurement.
{"formula": "La3Co", "space_group": "P6_3/mcm", "property": "orbital make-up of the electronic states", "method": {"name": "r²SCAN, with Löwdin's projections of the states", "program": "our DFT code", "known_error": "In our tests on 61 crystals, our DFT code and VASP agreed within 0.05 eV on a centre and 1 point on a share nine times in ten, but another choice of orbitals often changes a share by 10 to 60% of itself, and typically moves a centre by 0.1 eV, or by 0.3 for an early metal's d and 0.7 for a metal's p."}, "notes": ["Our DFT code projects the states on free atoms' orbitals, made orthogonal by Löwdin's method, and our own script averages over energy, so counts and shares are approximate.", "A shell's centre is the mean energy of the middle 80% of its filled states, over all its element's atoms, and its marks are the means around their 10% and 90% points. Its count includes its share of the bonds, so a formally empty shell has one too.", "Energies are from the Fermi level, and states are counted down to −12 eV, or −17 for La 5d. A shell may have gaps between its marks, so its centre is a mean and needn't be a level. Weight in a distant band can pull a mark far out, and the centre too.", "Densities of states are of both spins, and are converged to about 5%, except beside narrow peaks and in dips. Those at the Fermi level are averaged over about 0.1 eV, so beside a steep edge they take in its tail.", "The rest of the states lies in shells that aren't named, such as most elements' outer s, or in no orbital, as between the atoms. Most metals' empty p shells aren't projected on, so their neighbours' counts and shares take in part of that weight.", "The d shell of La is wide enough to take in part of the neighbours' states, so its weight in the filled states and at the Fermi level can be too high.", "The f shell of La is empty in the free atom, so its count is mixed in from other states, and its weight in the filled states and at the Fermi level depends much on the projection.", "The remaining notes are on the crystal's structure and ground state.", "r²SCAN puts the magnetic metals Cr, Fe and Co too low in energy beside many of their compounds, so one that has been made can seem unstable, most of all where that element is among its competing phases."], "caution": "The crystal's structure or ground state is in some doubt; see the notes after the results.", "values": {"filled_shells": {"La 5d": {"electrons_per_atom": 2.3, "centre_eV": -1.42, "lower_mark_eV": -2.7, "upper_mark_eV": -0.2}, "La 4f": {"electrons_per_atom": 0.1, "centre_eV": -1.29, "lower_mark_eV": -2.5, "upper_mark_eV": -0.1}, "Co 3d": {"electrons_per_atom": 7.9, "centre_eV": -2.01, "lower_mark_eV": -2.6, "upper_mark_eV": -1.3}}, "states_at_the_fermi_level_per_eV_per_atom": 1.18, "mean_states_per_eV_per_atom_in_ranges_from_the_fermi_level": {"−1.5 to 0 eV": 0.97, "−0.3 to 0 eV": 1.0, "0 to 0.3 eV": 1.45, "0 to 1.5 eV": 1.69}, "shares_at_the_fermi_level_percent": {"La 5d": 72, "Co 3d": 10, "La 4f": 8, "the rest": 10}, "states_at_the_fermi_level_per_eV_per_atom_of_its_element": {"La 5d": 1.14, "La 4f": 0.13, "Co 3d": 0.46}}, "structure": {"cell": {"a": 6.867, "c": 6.244}, "sites": [["La", "6g", 0.3335, 0, 0.25], ["Co", "2b", 0, 0, 0]], "relaxed_in": "r²SCAN", "starting_structure": "a calculated one from the Alexandria database"}, "ground_state": {"method": "r²SCAN", "program": "our DFT code", "energy_above_hull_meV_per_atom": 69, "magnetic_order": "antiferromagnetic"}, "notes_on_the_results": {"notes": ["Within 1.5 eV of the Fermi level the density of states, per eV and atom and averaged over about 0.1 eV, is highest (2.25) at the upper end of that range. Within 1.5 eV of the Fermi level it is lowest (0.70) at −0.45 eV.", "The remaining notes are on the crystal's structure and ground state.", "Another structure of this formula, one from the Materials Project in space group Pnma, lies 40 meV per atom below the crystal.", "DFT often gives a metal weak moments that the real one lacks, so this one's may not be real."]}, "run_times": {"this_property": ["Our DFT code, r²SCAN single point with density of states (16 atoms, 90 k-points, 660-point k-mesh for the density of states, spin-polarised): 3.9 min on 16 vCPUs (Intel Xeon)."]}}